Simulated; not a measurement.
{"formula": "CaCuIn4", "space_group": "Cmcm", "property": "Bader charges", "method": {"name": "r²SCAN, with Bader's analysis of the density", "program": "our DFT code", "known_error": "In our tests on over 100 crystals, our DFT code's and VASP's mean charges of an element differed by 0.01 e in the median, and by about 0.3 e at most, in perchlorates, where our DFT code's match a calculation with all the electrons."}, "notes": ["Sites are numbered by element in the order of the structure's list, and are given only where an element's atoms differ by 0.05 e or more.", "A Bader charge is not an oxidation state: in a salt it's usually smaller, and in an alloy it also counts how the atoms share the space.", "Our own script averages the atoms' charges, and gives any maximum of the density on a bond between two like atoms of a non-metal or metalloid to those atoms.", "Electrons between the atoms, as in an electride, count as an atom's unless the density has a maximum there."], "structure": {"cell": {"a": 4.457, "b": 16.739, "c": 7.437}, "sites": [["Ca", "4c", 0, 0.3764, 0.25], ["Cu", "4c", 0, 0.7272, 0.25], ["In", "4a", 0, 0, 0], ["In", "4c", 0, 0.569, 0.25], ["In", "8f", 0, 0.1848, 0.0486]], "relaxed_in": "r²SCAN", "starting_structure": "a calculated one from the Alexandria database"}, "values": {"mean_charges_e": {"Ca": 1.36, "Cu": -0.54, "In": -0.21}, "charges_of_unlike_sites_e": {"In1": -0.3, "In2": -0.19, "In3": -0.16}, "mean_basin_volumes_Å3": {"Ca": 15.3, "Cu": 17.6, "In": 26.4}}, "ground_state": {"method": "r²SCAN", "program": "our DFT code", "energy_above_hull_meV_per_atom": 17, "magnetic_order": "none"}, "notes_on_the_results": {"notes": ["The remaining notes are on the crystal's structure and ground state.", "The crystal's relaxation began in space group P2_1/m with 12 atoms in the primitive cell, and ended within 0.03 Å of the higher symmetry of space group Cmcm."]}, "run_times": {"this_property": ["Our DFT code, r²SCAN single point with Bader charges (12 atoms, 330 k-points): 22 s on 16 vCPUs (AMD EPYC)."]}}